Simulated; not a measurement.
{"formula": "KScMo2O8", "space_group": "P-3m1", "property": "orbital make-up of the electronic states", "method": {"name": "r²SCAN, with Löwdin's projections of the states", "program": "our DFT code", "known_error": "In our tests on 61 crystals, our DFT code and VASP agreed within 0.05 eV on a centre and 1 point on a share nine times in ten, but another choice of orbitals often changes a share by 10 to 60% of itself, and typically moves a centre by 0.1 eV, or by 0.3 for an early metal's d and 0.7 for a metal's p."}, "notes": ["Our DFT code projects the states on free atoms' orbitals, made orthogonal by Löwdin's method, and our own script averages over energy, so counts and shares are approximate.", "A shell's centre is the mean energy of the middle 80% of its filled states, over all its element's atoms, and its marks are the means around their 10% and 90% points. Its count includes its share of the bonds, so a formally empty shell has one too.", "What a shell has below the lowest energy that is counted, as in the 2s bands of N, O and F, is left out, so its count can be short.", "Energies are from the valence-band top, and states are counted down to −12 eV, or −17 for K 3p. A shell may have gaps between its marks, so its centre is a mean and needn't be a level. Weight in a distant band can pull a mark far out, and the centre too.", "The shares of the highest filled and the lowest empty state are means over any states that are degenerate with them. Those within 0.3 eV can differ, since a flatter band nearby can outweigh that state.", "The rest of the states lies in shells that aren't named, such as most elements' outer s, or in no orbital, as between the atoms. Most metals' empty p shells aren't projected on, so their neighbours' counts and shares take in part of that weight.", "The d shell of Sc is wide enough to take in part of the neighbours' states, so its weight in the filled states can be too high.", "The remaining notes are on the crystal's structure and ground state.", "In a wide-gap oxide of Ti, V, Nb, Ta, Mo or W, the gap in r²SCAN is typically 0 to 15% below the measured edge of absorption, by our tests."], "structure": {"cell": {"a": 5.793, "c": 7.171}, "sites": [["K", "1a", 0, 0, 0], ["Sc", "1b", 0, 0, 0.5], ["Mo", "2d", "1/3", "2/3", 0.2441], ["O", "2d", "1/3", "2/3", 0.0042], ["O", "6i", 0.1652, 0.8348, 0.3232]], "relaxed_in": "r²SCAN", "starting_structure": "a calculated one from the Materials Project"}, "values": {"filled_shells": {"K 3p": {"electrons_per_atom": 6.0, "centre_eV": -10.73, "lower_mark_eV": -10.8, "upper_mark_eV": -10.7}, "Sc 3d": {"electrons_per_atom": 1.1, "centre_eV": -2.57, "lower_mark_eV": -3.9, "upper_mark_eV": -1.0}, "Mo 4d": {"electrons_per_atom": 3.4, "centre_eV": -3.39, "lower_mark_eV": -4.0, "upper_mark_eV": -2.6}, "O 2p": {"electrons_per_atom": 4.8, "centre_eV": -1.7, "lower_mark_eV": -3.8, "upper_mark_eV": -0.3}}, "shares_within_0.3_eV_of_the_valence_band_top_percent": {"O 2p": 98, "the rest": 1}, "shares_within_0.3_eV_of_the_conduction_band_bottom_percent": {"Mo 4d": 48, "Sc 3d": 26, "O 2p": 22, "the rest": 4}, "shares_of_the_highest_filled_state_percent": {"O 2p": 99, "the rest": 1}, "shares_of_the_lowest_empty_state_percent": {"Mo 4d": 49, "Sc 3d": 30, "O 2p": 18, "the rest": 4}}, "ground_state": {"method": "r²SCAN", "program": "our DFT code", "energy_above_hull_meV_per_atom": 0, "magnetic_order": "none"}, "notes_on_the_results": {"notes": ["The highest energy at which K 3p holds most of the states is −10.67 eV, and the next band begins 6.35 eV above that."]}, "run_times": {"this_property": ["Our DFT code, r²SCAN single point with density of states (12 atoms, 100 k-points, 968-point k-mesh for the density of states): 11 s on 16 vCPUs (AMD EPYC)."]}}